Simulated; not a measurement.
{"formula": "CaNpBr6", "space_group": "C2/m", "property": "magnetic ordering temperature, exchange couplings and magnons", "method": {"name": "r²SCAN+rVV10 fit to collinear orders' energies, with a classical Monte Carlo", "program": "The DFT code and UppASD 6.0.2", "known_error": "Our tests had too few crystals with such spins to give its error."}, "notes": ["These values belong to the calculated collinear order, which may well not be the real one, and another order would have others.", "The couplings are from the energies of collinear orders, with the relaxed crystal held. 16 runs were made, in cells of up to 32 atoms. The k-meshes have 12 to 24 points.", "The Curie–Weiss temperature is much rougher than an ordering temperature, and can have the wrong sign where couplings compete.", "With the same couplings, quantum spins S would have mean-field and Curie–Weiss temperatures (S + 1)/S times as large as these classical ones.", "The remaining notes are on the crystal's structure and ground state.", "A partly filled 5f shell has several states in r²SCAN, and a calculation can end in one that is up to 0.1 eV per atom above the lowest, with another gap and another ranking of the magnetic orders.", "The ground state's moments on neptunium are the spins alone, without the orbital moments that spin–orbit coupling brings. The real moments on neptunium, and their order, may be quite different, or they may vanish.", "r²SCAN puts the filled 5f levels of neptunium too high and the empty ones too low, so the real gap may be much wider than r²SCAN's, as it was by 1.5 to 2 eV in our tests of three dioxides.", "r²SCAN+rVV10 can choose the wrong magnetic order, or give one to a crystal that really has none."], "caution": "Some of these results are doubtful; see the notes after them.", "values": {"neel_temperature_K": null}, "structure": {"cell": {"a": 7.005, "b": 11.664, "c": 6.975, "beta": 107.25}, "sites": [["Ca", "2a", 0, 0, 0], ["Np", "2d", 0, 0.5, 0.5], ["Br", "4i", 0.2497, 0, 0.7376], ["Br", "8j", 0.2364, 0.3353, 0.7455]], "relaxed_in": "r²SCAN+rVV10", "starting_structure": "a calculated one from the Alexandria database"}, "ground_state": {"method": "r²SCAN+rVV10", "program": "dft", "energy_above_hull_meV_per_atom": 1, "magnetic_order": "antiferromagnetic"}, "notes_on_the_results": {"notes": ["The fit is too poor for any of the figures below to be given as a value. Such a misfit comes from couplings of more than two spins, from orbitals that are filled differently in different orders, or from longer couplings than could be fitted.", "They are fitted to E = −Σ J e·e over pairs of unit vectors, so a positive J favours parallel spins. There are 5 couplings, out to 9.0 Å, which take in those of longer bonds. Of the couplings, 3 are too small to tell from none, and taken as none. The fit misses the energies by 0.47 meV per spin, where those energies span 2.7 meV per spin. The spins are Np 3.0 μB, by the orders' net moments. Spin–orbit coupling is left out, and the functional describes the f moments of Np badly, so what follows may be far from the truth.", "The chief couplings in meV, each with the first atom's number of such neighbours and how their spins lie: Np–Np −0.37 (4 at 6.80 Å, half opposed), +0.48 (2 at 8.29 Å, parallel).", "All of one atom's couplings add up to: Np +0.97 meV. In such a sum each counts as positive where it favours this order. In the model, parallel spins lie 0.73 meV per spin above this order, with the structure held.", "Cooled in UppASD, the model ends in another collinear order, 0.73 meV per spin below this order. That gain is 60.2% of the cooled state's energy. In that state the Np–Np pairs at 6.80 Å that are parallel in this order have a mean cosine of −1.00. The gain is under twice what the fit misses its own energies by, so it doesn't show which state is really lower.", "In a classical Monte Carlo (UppASD) the cooled state orders at 6.7 K, against 9.4 K in mean field. That state isn't the collinear order that was calculated. The Curie–Weiss temperature is −1.9 K for these classical spins."]}, "run_times": {"this_property": ["r²SCAN+rVV10 single point, 14 runs (spin-polarised): from 48 s to 4.4 min (both of those: 16 atoms, 24 k-points) on 16 vCPUs, summing to 33 min.", "r²SCAN+rVV10 single point, 2 runs (16 atoms, 18 k-points, spin-polarised): 4.5 to 4.7 min each on 4 vCPUs (Intel Xeon).", "UppASD, classical Heisenberg Monte Carlo temperature scan with the model's ground state (2 spins and 6 couplings per cell, supercells of some thousands of spins): 32 s on 16 vCPUs (AMD EPYC).", "Together these used 9.7 vCPU-hours."]}}